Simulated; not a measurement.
{"formula": "RbTl2CeI8", "space_group": "P-1", "property": "relaxed structure and formation energy", "method": {"name": "r²SCAN+rVV10", "program": "our DFT code", "known_error": "On compounds with a large volume per atom in our tests, it missed measured formation enthalpies by 0.06 eV per atom and volumes by 1.7% on average. Its competing phases and elements may have used any of our builds. Put on one zero, their energies agreed within 0.13 meV per atom in nine of ten, but about one magnetic run in fifty ended in another state."}, "notes": ["A learned potential took the relaxation's first steps, and DFT finished it. No distortion of lower symmetry was looked for, except any that an order of spins or orbitals brings, so the crystal may be unstable against one.", "The values with spin–orbit coupling rest on a further run, with no atom moved and the spins started along c. All the others leave it out. In our tests on six compounds, our DFT code and VASP differed by 0.01 eV per atom on average in the coupling's effect on the formation energy.", "The hull is built from a list of measured and predicted phases of these elements, in the same method. Most of those were relaxed by a learned potential and then loosely by DFT, which in a few left the potential's cell as it was.", "Without spin–orbit coupling, which lowers free atoms of Tl, Pb, Bi and Po, the cohesive energy is too high.", "The states at the Fermi level are averaged over about 0.1 eV.", "A label such as I1 counts that element's sites, in the structure's order.", "The formation energy is relative to bcc Rb, hcp Tl, fcc Ce and solid I₂.", "Our list of phases has no other structure of this formula, so none was compared.", "r²SCAN leaves the 4f electron of trivalent Ce at the Fermi level, which can make an insulator a metal. A partly filled 4f shell has several states in r²SCAN, and a calculation can end in one that is up to 0.1 eV per atom above the lowest.", "Without a U, r²SCAN+rVV10 can turn an insulating oxide or halide with moments into a metal.", "r²SCAN+rVV10 can give a metal moments that are too large, or that the real one lacks, and can choose the wrong order.", "The moment on Ce is the spin alone, without the orbital moment, which opposes the spin and is usually larger."], "caution": "Some of these results are doubtful; see the notes after them.", "values": {"formation_energy_eV_per_atom": -1.065, "energy_above_hull_meV_per_atom": 50, "cohesive_energy_eV_per_atom": 2.86, "band_gap_eV": 0.0, "states_at_fermi_level_per_eV_per_atom": 0.34, "unenhanced_sommerfeld_coefficient_mJ_per_K2_per_mol_of_atoms": 0.8, "density_g_per_cm3": 5.5, "volume_Å3_per_atom": 41.52, "magnetic_order": "ferromagnetic", "kind_of_order_is_decided_in_this_method": false, "net_moment_μB_per_formula_unit": 0.29, "formation_energy_with_spin_orbit_eV_per_atom": -1.033, "band_gap_with_spin_orbit_eV": 0.0, "states_at_fermi_level_with_spin_orbit_per_eV_per_atom": 0.34, "dimensions_of_bonding": 3, "is_polar": false, "nearest_neighbours_Å": {"Ce–I": 3.02, "I–I": 3.17, "Tl–I": 3.49, "Rb–I": 3.83}, "neighbours": {"Rb": "12 I at 3.83 to 4.41 Å [distorted RbI₁₂ icosahedron]", "Tl": "9 I at 3.49 to 4.08 Å [1 more I at 4.66 Å]", "Ce": "6 I (2 at 3.02, 2 at 3.03 and 2 at 3.06 Å) [CeI₆ octahedron, angles 83 to 97°]", "I1 and I2": "1 Ce at 3.02 to 3.03 Å, 3 Tl at 3.57 to 4.08 Å and 1 Rb at 3.91 to 4.18 Å", "I3": "2 I at 3.17 and 3.22 Å, 2 Tl at 3.49 and 3.57 Å and 2 Rb at 4.37 and 4.41 Å", "I4": "1 Ce at 3.06 Å, 1 Tl at 3.77 Å and 2 Rb at 3.83 and 3.86 Å"}, "lowest_mixture_of_other_formulas": [{"formula": "Tl2CeI5", "space_group": "Pnma", "share_of_atoms": 0.667, "formation_energy_eV_per_atom": -1.221, "structure_is_from": "Alexandria"}, {"formula": "RbI3", "space_group": "Pnma", "share_of_atoms": 0.333, "formation_energy_eV_per_atom": -0.905, "structure_is_from": "the Materials Project"}], "energy_above_that_mixture_meV_per_atom": 50}, "structure": {"cell": {"a": 6.386, "b": 8.18, "c": 10.04, "alpha": 89.67, "beta": 71.83, "gamma": 88.89}, "sites": [["Rb", "1a", 0, 0, 0], ["Tl", "2i", 0.3605, 0.5285, 0.3281], ["Ce", "1f", 0.5, 0, 0.5], ["I", "2i", 0.1717, 0.2721, 0.6286], ["I", "2i", 0.1732, 0.7474, 0.6518], ["I", "2i", 0.2469, 0.4988, 0.0027], ["I", "2i", 0.3939, 0.9726, 0.2238]], "relaxed_in": "r²SCAN+rVV10", "before_relaxation": {"source": "a calculated one from the Alexandria database", "space_group": "P-1", "cell": {"a": 6.675, "b": 8.52, "c": 10.237, "alpha": 89.1, "beta": 72.63, "gamma": 84.28}, "sites": [["Rb", "1a", 0, 0, 0], ["Tl", "2i", 0.3951, 0.5473, 0.3111], ["Ce", "1f", 0.5, 0, 0.5], ["I", "2i", 0.1744, 0.2802, 0.601], ["I", "2i", 0.2018, 0.7683, 0.6513], ["I", "2i", 0.2441, 0.5006, 0.0069], ["I", "2i", 0.3937, 0.9577, 0.2324]]}}, "notes_on_the_results": {"notes": ["Another state ties with parallel spins, which are shown by convention.", "Through its 9 I, Tl shares faces with 2 Tl and 1 Ce, edges with 3 Tl and 1 Ce, and corners with 2 Ce. Through its 6 I, Ce shares faces with 2 Tl, edges with 2 Tl, and corners with 4 Tl. That count leaves out Rb.", "The magnetic order is undecided, since the lowest states are too close to rank with confidence."]}, "run_times": {"relaxation_and_ground_state": ["The learned potential PET-MAD, first guess at the structure, which DFT may not use (12 atoms): 16 s on 4 vCPUs (Intel Xeon).", "Our DFT code, r²SCAN+rVV10 single point, 24 runs: from 5 s (12 atoms, 60 k-points, light settings) to 95 s (24 atoms, 36 k-points, spin-polarised, light settings) on 16 vCPUs, summing to 12 min.", "Our DFT code, r²SCAN+rVV10 relaxation, 4 runs (spin-polarised): from 2.9 min (12 atoms, 224 k-points, 5 steps) to 3.8 min (24 atoms, 112 k-points, 5 steps) on 16 vCPUs, summing to 13 min.", "Our DFT code, r²SCAN+rVV10 single point with band energies (12 atoms, 224 k-points, bands at 250 k-points, spin-polarised): 47 s on 16 vCPUs (AMD EPYC).", "Our DFT code, r²SCAN+rVV10 single point with density of states (12 atoms, 48 k-points, 384-point k-mesh for the density of states, spin-polarised): 43 s on 16 vCPUs (Intel Xeon).", "Our DFT code, r²SCAN+rVV10+SOC single point with density of states (12 atoms, 48 k-points, 384-point k-mesh for the density of states): 93 s on 16 vCPUs (AMD EPYC).", "Together these used 7.6 vCPU-hours."]}}